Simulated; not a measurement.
{"title": "HF splitting its H–F bond over GaF₂ and O, with H₂O as the proton's relay, on fluorinated β-Ga₂O₃(010), with 2.9 terminal F and 8.7 bridging F per nm², at site 2", "sort": "a cation's further halogenation", "process": "chemical etching, by neutral molecules or atoms in a vacuum, with no ions, light or solvent", "equation": "*GaF₂ + *O + HF(g) + H₂O(g) → *GaF₂–F + *O–H + H₂O(g)", "notation": "A star marks an atom that is bound to the rest of the solid, a dot a dangling bond, and (g) one molecule or atom in the gas. A cation is written with every halogen that touches it, shared ones included, and without its other anions, so that isn't its valence.", "surface": "fluorinated β-Ga₂O₃(010), with 2.9 terminal F and 8.7 bridging F per nm².", "molecules": ["HF, hydrogen fluoride", "H₂O, water"], "series": [{"series": "A molecule parts over two of the surface's atoms (the etchant: HF; the surface: fluorinated β-Ga₂O₃(010), with 2.9 terminal F and 8.7 bridging F per nm²; the site: 2; the cation's halogens: F₂; the atoms to which its halves are drawn: Ga and O)", "what_changes": "the proton's relay", "here": "H₂O"}, {"series": "A molecule parts over two of the surface's atoms (the etchant: HF; the proton's relay: H₂O; the cation's halogens: F₂; the atoms to which its halves are drawn: a cation and O)", "what_changes": "the surface and its site", "here": "fluorinated β-Ga₂O₃(010), with 2.9 terminal F and 8.7 bridging F per nm²; site 2, Ga and O"}], "method": {"slab": "The slab was cut from the bulk crystal, with 6 planes, of which the lowest 2 are held. Some of the top layer's O were each exchanged for two F, at places that were sought with the learned potential PET-MAD and ranked in r²SCAN+rVV10. Its back has the same ending, which is held too. For this record DFT relaxed all but the 48 held atoms of the slab's 136 (Ga₄₈O₅₆F₃₂), in a periodic cell of 11.59 by 12.21 Å at 104° (1.37 nm²) that is 27.5 Å high. The cell's sides and the held atoms' places were set beforehand, with our DFT code, another plane-wave PAW code.", "dft": "Plane-wave PAW DFT in VASP 6.6.1, with a cutoff of 500 eV, the Γ point alone, Gaussian smearing of 0.01 eV and a dipole correction. Each gas is one molecule in a box, at the same cutoff. The PAW datasets are VASP's F_GW_new, Ga_d, H_GW and O_GW_new, whose projectors are applied in real space on slabs. Structures were converged on r²SCAN+rVV10's own forces, to 0.03 eV/Å unless a doubt says otherwise, by our optimiser, in which a learned potential only chooses the next point. Each energy is then a single point from a fresh start, with its total moment held at a whole number. Where a closed shell on a slab had orbitals that polarise easily, or a narrow gap, a start with opposed moments was tried too, and a triplet if that won, if the gap was narrow or, in r²SCAN+rVV10, if one atom had filled and empty levels close together. A molecule with a small gap was tried at other total moments. Other methods began from r²SCAN+rVV10's moments, and on a slab kept an open shell's total. The lowest state is given, and that search can miss a lower one. The values in HSE06-D3(BJ), rev-vdW-DF2 and RPBE are such single points on r²SCAN+rVV10's structures, and not those methods' own minima or saddles. RPBE has no dispersion term, so can put a state that dispersion binds, as it does a large adsorbed molecule, far too high. Short launches in RPBE start each run, seed its spins, and print the charges of r²SCAN+rVV10's orbitals, which they then hold still. Their energies and forces, of which VASP can warn, aren't used. HSE06's exact exchange is on VASP's coarser grid (PRECFOCK = Fast), which by an estimate puts about 1% of such cases off by 0.02 to 0.05 eV, or over 10% of a small value.", "search": "Paths were searched with the potential PET-MAD (PET-MAD-S 1.6, learned from r²SCAN without spin), with D3(BJ) added. From 3 choices of reacting atoms it relaxed 163 poses with the bonds half made, tried to climb from 13 of them to saddles, and drove the bonds from 16 other starts, and found 19 paths, repeats included. 4 of the lowest paths were then tried in DFT. The record gives one that runs downhill from the gas if there is one, and otherwise the lowest, preferring those without side reactions. Each saddle has a negative curvature in DFT, and was followed down on both sides. A lower path, or another reaction altogether, may exist. Any barrier between the gas and the path's start wasn't searched for in DFT. Beside those counts, a second search from 31 new starts, with another learned potential, offered DFT two further paths. The path that is given came from it. The lowest product was also sought by a second search, from new starts.", "zero_point_terms": "They are harmonic, from the vibrations of 13 atoms at and around the reacting bonds, with all the others held. DFT's are from central differences of 0.03 Å, which soften the turning of an X–H, so that a free H₂'s or HF's reads up to about 200i cm⁻¹. "}, "known_errors": ["This sort of step hasn't been checked against measurements. Where 17 saddles from the same search were set against experiments, mostly for small molecules on silicon and metals, r²SCAN+rVV10's energy from the gas was off by 0.38 eV on average (70% of their mean size), and too low in 16. These checks, and any counts of repeated searches, are from calculations in our DFT code, another code. The quickest 26 of 28 steps that were searched afresh in both codes had the same sort of outcome, though in one a search found only a part of the path. Their r²SCAN+rVV10 barriers and other energies differed by a mean 0.018 eV (under 2%), and by at most 0.05 eV but for two reaction energies (0.13 and 0.28 eV), whose searches probably found different products. The other 2 weren't compared.", "In a random 44 steps with a whole barrier, a harder search from another seed moved that by a mean 0.04 eV (3%), and lowered no highest saddle by over 0.05 eV, but in two it found only a barrier 0.3 or 0.5 eV (5 or 48%) higher. Of eight with a partial or stray path, it lowered one by 1.05 eV (75% of those barriers' mean). Of 11 with no barrier, it gave a saddle in one. ", "Energies are electronic ones, extrapolated to no smearing, with no zero-point, thermal or entropy terms and no spin–orbit coupling. They hold for this slab and coverage, and the slab's size wasn't varied for this case."], "doubts": ["Some of these results are doubtful; see the notes after them."], "reacting_bonds": {"mechanism_searched": "The molecule's F goes to Ga. Its H goes to O. The proton goes by way of H₂O, which takes it and gives up one of its own.", "site_and_mechanism": "over two bonded atoms", "bonds_to_form": ["Ga117–F137", "O139–H138", "O115–H140"], "bonds_to_break": ["F137–H138", "O139–H140"], "bonds_free_to_break_or_stay": ["Ga117–O115"]}, "outcome": "One saddle was found on the path. The step's largest rise is from the adsorbed complex to the products apart. The path's end is barely a minimum, and would hardly last.", "values": [{"quantity": "barrier", "definition": "The energy of the saddle less that of the adsorbed complex. The path itself starts 1.14 eV above the latter, and no barrier between those two was calculated.", "eV": {"r²SCAN+rVV10": 1.38, "HSE06-D3(BJ)": 1.36, "rev-vdW-DF2": 1.24, "RPBE": 1.12}, "agreement": "The slab's 3 methods with dispersion span 0.14 eV, or 10% of r²SCAN+rVV10's value.", "zero_point_term_to_add_eV": {"r²SCAN+rVV10": -0.04}}, {"quantity": "saddle's energy from the gas", "definition": "The energy of the saddle less that of the reactants apart. It's negative where the saddle lies below the gas's level.", "eV": {"r²SCAN+rVV10": -1.44, "HSE06-D3(BJ)": -1.06, "rev-vdW-DF2": -1.14, "RPBE": -0.16}, "agreement": "The slab's 3 methods with dispersion agree on the sign, and span 0.38 eV, or 26% of r²SCAN+rVV10's value. RPBE, without dispersion, has the same sign as r²SCAN+rVV10.", "zero_point_term_to_add_eV": {"r²SCAN+rVV10": 0.14}}, {"quantity": "reverse barrier", "definition": "The energy of the saddle less that of the path's end.", "eV": {"r²SCAN+rVV10": 0.0, "HSE06-D3(BJ)": 0.02, "rev-vdW-DF2": -0.01, "RPBE": 0.02}, "agreement": "The slab's 3 methods with dispersion lie on both sides of zero, and span 0.03 eV.", "zero_point_term_to_add_eV": {"r²SCAN+rVV10": -0.04}}, {"quantity": "largest rise", "definition": "Each method's own largest rise from one state to a later one, between the reactants and the products, among the states that it calculated. In r²SCAN+rVV10 it's from the adsorbed complex to the products apart.", "eV": {"r²SCAN+rVV10": 2.22, "HSE06-D3(BJ)": 2.04, "rev-vdW-DF2": 1.99, "RPBE": 1.37}, "agreement": "The slab's 3 methods with dispersion span 0.23 eV, or 10% of r²SCAN+rVV10's value.", "zero_point_term_to_add_eV": {"r²SCAN+rVV10": -0.06}}, {"quantity": "adsorption energy", "definition": "The energy of the adsorbed complex less that of the reactants apart. It's negative where the gas binds, before it reacts. Only places near the reacting sites were searched.", "eV": {"r²SCAN+rVV10": -2.82, "HSE06-D3(BJ)": -2.42, "rev-vdW-DF2": -2.37, "RPBE": -1.28}, "agreement": "The slab's 3 methods with dispersion agree on the sign, and span 0.45 eV, or 16% of r²SCAN+rVV10's value. RPBE, without dispersion, has the same sign as r²SCAN+rVV10.", "zero_point_term_to_add_eV": {"r²SCAN+rVV10": 0.18}}, {"quantity": "reaction energy", "definition": "The energy of the products apart less that of the reactants apart. It's negative where the step releases energy. The surface after was relaxed from this path's end, and may not be in its lowest form.", "eV": {"r²SCAN+rVV10": -0.6, "HSE06-D3(BJ)": -0.38, "rev-vdW-DF2": -0.38, "RPBE": 0.09}, "agreement": "The slab's 3 methods with dispersion agree on the sign, and span 0.22 eV, or 37% of r²SCAN+rVV10's value. RPBE, without dispersion, has the opposite sign to r²SCAN+rVV10.", "zero_point_term_to_add_eV": {"r²SCAN+rVV10": 0.12}}, {"quantity": "reaction energy before anything leaves", "definition": "The energy of the path's end less that of the reactants apart.", "eV": {"r²SCAN+rVV10": -1.44, "HSE06-D3(BJ)": -1.08, "rev-vdW-DF2": -1.13, "RPBE": -0.18}, "agreement": "The slab's 3 methods with dispersion agree on the sign, and span 0.36 eV, or 25% of r²SCAN+rVV10's value. RPBE, without dispersion, has the same sign as r²SCAN+rVV10.", "zero_point_term_to_add_eV": {"r²SCAN+rVV10": 0.19}}, {"quantity": "desorption energy of what leaves", "definition": "The energy of the products apart less that of the path's end. It includes the surface's relaxation afterwards, and no barrier to it was searched for.", "eV": {"r²SCAN+rVV10": 0.84, "HSE06-D3(BJ)": 0.7, "rev-vdW-DF2": 0.75, "RPBE": 0.26}, "agreement": "The slab's 3 methods with dispersion agree on the sign, and span 0.14 eV, or 17% of r²SCAN+rVV10's value. RPBE, without dispersion, has the same sign as r²SCAN+rVV10.", "zero_point_term_to_add_eV": {"r²SCAN+rVV10": -0.07}}], "rate_constants": {"about": "log₁₀ of rates in s⁻¹ over one saddle at one site, by harmonic transition-state theory. Each takes its method's energies, and r²SCAN+rVV10's quantum vibrations of the atoms that the zero-point terms cover, with those under 50 cm⁻¹ raised to that. The spread is that of the methods with dispersion. It isn't the whole error, since tunnelling, other paths, anharmonic motion and the other atoms' entropy are left out. None is given where a barrier is too low for the theory, or from a molecule that the method binds by under 3kT. They haven't been checked against measurements, and aren't rates of growth or etching.", "tables": [{"of": "From the adsorbed complex over the saddle. The molecule can desorb instead, so this doesn't rank gases by how readily they react. The products lie above this saddle, so the whole step can be far slower.", "rates": [{"celsius": 25, "log10_per_second": {"r²SCAN+rVV10": -9.9, "HSE06-D3(BJ)": -9.6, "rev-vdW-DF2": -7.5, "RPBE": -5.5}, "spread_in_decades": 2.4}, {"celsius": 250, "log10_per_second": {"r²SCAN+rVV10": -0.1, "HSE06-D3(BJ)": 0.1, "rev-vdW-DF2": 1.3, "RPBE": 2.4}, "spread_in_decades": 1.4}, {"celsius": 600, "log10_per_second": {"r²SCAN+rVV10": 5.2, "HSE06-D3(BJ)": 5.3, "rev-vdW-DF2": 6.0, "RPBE": 6.7}, "spread_in_decades": 0.8}]}]}, "notes": ["A separate search over sites and conformers found no product of this equation alone that lies more than 0.05 eV below this path's."], "states": {"about": "All of these are r²SCAN+rVV10's, unless a key names another method. An atom's number is its place in the cell, and a bonded neighbour is any atom within about 1.3 times the sum of the covalent radii, which at a saddle can be a mere contact. Energies count from the surface before the step, with any arriving gas far away. An imaginary wavenumber is from DFT's curvature along a direction that the optimiser's model gave, so its size is roughly a lower limit. Stiff vibrations are the harmonic ones above 1300 cm⁻¹, of the atoms around the reacting bonds alone. A slab's gap and edges are those of the whole thin slab at its k-points, surface states and underside included, so they aren't the material's own. Where a molecule has no bound empty level, its LUMO is a state of its box. The dipole is the whole cell's, and is positive where its positive end is on top. Bader's charges are from VASP's smooth valence density, in basins that critic2 found, and in tests lay up to 0.23 e from those of our DFT code (about 6% of Si's, and 10% of H's). ", "in_order": [{"state": "the surface before the step", "is": "a minimum", "lengths_Å": {"Ga117–O115": 1.87}, "bonded_neighbours_Å": {"O115": "Ga117 1.87, Ga126 1.88, Ga100 1.93", "Ga117": "F133 1.75, F121 1.99, O115 1.87, O89 1.87, O108 2.05"}, "bader_charges_e": {"O115": -1.27, "Ga117": 2.02}, "gap_eV": {"r²SCAN+rVV10": 3.27, "HSE06-D3(BJ)": 4.51}, "band_edges_from_the_vacuum_eV": {"r²SCAN+rVV10": {"highest_filled": -8.95, "lowest_empty": -5.68}, "HSE06-D3(BJ)": {"highest_filled": -9.86, "lowest_empty": -5.35}}, "dipole_e_Å": -0.04}, {"state": "the first arriving gas", "is": "a molecule of HF", "lengths_Å": {"F137–H138": 0.92}, "stiff_vibrations_per_cm": [4055], "bonded_neighbours_Å": {"F137": "H138 0.92", "H138": "F137 0.92"}, "bader_charges_e": {"F137": -0.77, "H138": 0.77}, "homo_lumo_gap_eV": {"r²SCAN+rVV10": 9.72, "HSE06-D3(BJ)": 10.73}}, {"state": "the second arriving gas", "is": "a molecule of H₂O", "lengths_Å": {"O139–H140": 0.96}, "stiff_vibrations_per_cm": [1629, 3778, 3882], "bonded_neighbours_Å": {"O139": "H140 0.96, H141 0.96", "H140": "O139 0.96"}, "bader_charges_e": {"O139": -1.25, "H140": 0.62}, "homo_lumo_gap_eV": {"r²SCAN+rVV10": 7.19, "HSE06-D3(BJ)": 7.95}}, {"state": "the adsorbed complex", "is": "a minimum off the path, the lowest that was found with the gas whole, which may lie at another site", "energy_eV": -2.82, "lengths_Å": {"O139–H138": 3.17, "F137–H138": 1.1, "O139–H140": 0.97, "F137–Ga126": 1.93, "O139–Ga117": 2.03}, "stiff_vibrations_per_cm": [1336, 1618, 1677, 3625, 3688], "bonded_neighbours_Å": {"Ga117": "O115 1.87, O89 1.93, O139 2.03, O108 2.04, F133 1.89, F121 1.98", "Ga126": "O115 1.91, O101 1.91, F137 1.93, F110 1.98, F132 1.99, F129 2.07", "F137": "H138 1.10, Ga126 1.93", "H138": "F137 1.10, F133 1.19", "O139": "H141 0.97, H140 0.97, Ga117 2.03", "H140": "O139 0.97"}, "bader_charges_e": {"Ga117": 2.06, "Ga126": 2.11, "F137": -0.74, "H138": 0.76, "O139": -1.32, "H140": 0.71, "sum over the atoms from the gas": 0.11}, "gap_eV": {"r²SCAN+rVV10": 3.28, "HSE06-D3(BJ)": 4.53}, "dipole_e_Å": 0.25, "other_bonds_since_the_reactants": "Ga117–O139, Ga126–F137 and F133–H138 formed"}, {"state": "the path's start", "is": "a minimum", "energy_eV": -1.69, "lengths_Å": {"Ga117–F137": 1.96, "O139–H138": 1.26, "O115–H140": 2.54, "F137–H138": 1.09, "O139–H140": 0.98, "Ga117–O115": 1.91}}, {"state": "the saddle", "is": "a saddle", "energy_eV": -1.44, "lengths_Å": {"Ga117–F137": 1.83, "O139–H138": 1.0, "O115–H140": 1.17, "F137–H138": 1.57, "O139–H140": 1.28, "Ga117–O115": 2.04}, "angles_deg": {"H138–F137–Ga117": 112, "O115–Ga117–F137": 90, "F137–H138–O139": 142, "H140–O139–H138": 95, "O139–H140–O115": 171, "Ga117–O115–H140": 97}, "stiff_vibrations_per_cm": [1446, 1575, 1648, 3203, 3755], "bonded_neighbours_Å": {"O115": "H140 1.17, Ga126 1.94, Ga117 2.04, Ga100 2.05", "Ga117": "F133 1.79, F137 1.83, F121 1.98, O89 1.95, O115 2.04, O108 2.19", "F137": "Ga117 1.83", "H138": "O139 1.00", "O139": "H141 0.97, H138 1.00", "H140": "O115 1.17"}, "bader_charges_e": {"O115": -1.29, "Ga117": 2.08, "F137": -0.74, "H138": 0.73, "O139": -1.32, "H140": 0.65}, "gap_eV": {"r²SCAN+rVV10": 3.23, "HSE06-D3(BJ)": 4.48}, "dipole_e_Å": 0.11}, {"state": "the path's end", "is": "a minimum", "energy_eV": -1.44, "lengths_Å": {"Ga117–F137": 1.82, "O139–H138": 0.99, "O115–H140": 1.09, "F137–H138": 1.64, "O139–H140": 1.41, "Ga117–O115": 2.05}, "stiff_vibrations_per_cm": [1357, 1486, 1586, 1781, 3387, 3792], "bonded_neighbours_Å": {"O115": "H140 1.09, Ga126 1.96, Ga117 2.05, Ga100 2.07", "Ga117": "F133 1.78, F137 1.82, F121 1.98, O89 1.95, O115 2.05, O108 2.21", "F137": "Ga117 1.82", "H138": "O139 0.99", "O139": "H141 0.96, H138 0.99", "H140": "O115 1.09"}, "bader_charges_e": {"O115": -1.3, "Ga117": 2.08, "F137": -0.74, "H138": 0.72, "O139": -1.32, "H140": 0.66}, "gap_eV": {"r²SCAN+rVV10": 3.23, "HSE06-D3(BJ)": 4.48}, "dipole_e_Å": 0.08}, {"state": "the surface after the step", "is": "a minimum", "lengths_Å": {"Ga117–F137": 1.79, "O115–H140": 0.98, "Ga117–O115": 2.1}, "stiff_vibrations_per_cm": [3497], "bonded_neighbours_Å": {"O115": "H140 0.98, Ga126 1.97, Ga117 2.10, Ga100 2.11", "Ga117": "F133 1.78, F137 1.79, F121 1.95, O89 1.93, O115 2.10, O108 2.26", "F137": "Ga117 1.79", "H140": "O115 0.98"}, "bader_charges_e": {"O115": -1.33, "Ga117": 2.07, "F137": -0.73, "H140": 0.7}, "gap_eV": {"r²SCAN+rVV10": 3.23, "HSE06-D3(BJ)": 4.48}, "band_edges_from_the_vacuum_eV": {"r²SCAN+rVV10": {"highest_filled": -8.98, "lowest_empty": -5.75}, "HSE06-D3(BJ)": {"highest_filled": -9.9, "lowest_empty": -5.43}}, "dipole_e_Å": -0.09}, {"state": "the leaving gas", "is": "a molecule of H₂O", "lengths_Å": {"O139–H138": 0.96}, "stiff_vibrations_per_cm": [1629, 3778, 3882], "bonded_neighbours_Å": {"H138": "O139 0.96", "O139": "H141 0.96, H138 0.96"}, "bader_charges_e": {"H138": 0.61, "O139": -1.22}, "homo_lumo_gap_eV": {"r²SCAN+rVV10": 7.2, "HSE06-D3(BJ)": 7.95}}]}, "structures": {"about": "Positions in Å of the reacting groups and the atoms that hold them, with the vacuum along +z. The minima and saddles are r²SCAN+rVV10's. The slab is periodic in its plane, so two bonded atoms may be printed a cell apart.", "the path's start": "O89 4.50 7.74 13.44; Ga100 7.21 9.93 13.57; O108 7.05 7.95 13.50; O115 5.81 9.76 14.90; Ga117 5.57 7.86 15.04; F121 5.83 5.89 14.94; Ga126 4.39 10.91 15.22; F133 4.31 7.90 16.29; F137 7.07 7.74 16.30; H138 7.14 8.62 16.93; O139 7.19 9.66 17.64; H140 6.79 10.41 17.15; H141 8.10 9.91 17.84", "the saddle": "O89 4.53 7.77 13.48; Ga100 7.24 9.91 13.56; O108 7.07 7.96 13.49; O115 5.86 9.77 15.07; Ga117 5.60 7.74 15.11; F121 5.76 5.78 14.92; Ga126 4.35 10.97 15.27; F133 4.22 7.87 16.23; F137 7.06 7.56 16.20; H138 7.23 8.81 17.15; O139 6.94 9.75 17.26; H140 6.40 9.85 16.11; H141 7.71 10.33 17.32", "the path's end": "O89 4.53 7.77 13.48; Ga100 7.25 9.91 13.55; O108 7.07 7.96 13.49; O115 5.85 9.77 15.08; Ga117 5.59 7.73 15.11; F121 5.75 5.77 14.91; Ga126 4.33 10.98 15.28; F133 4.20 7.86 16.22; F137 7.05 7.57 16.18; H138 7.23 8.84 17.22; O139 6.92 9.77 17.32; H140 6.36 9.86 16.03; H141 7.69 10.34 17.43"}, "notes_on_the_results": {"doubts": ["The path's start lies 1.14 eV above the adsorbed complex. No path up to it was converged, so a higher saddle may lie there.", "One of the potential's lowest adsorbed complexes reacted as DFT relaxed it, by this step or another, so there may be a way with no barrier."]}, "run_times": ["search for the step's paths with the learned potential PET-MAD and D3(BJ) (141 atoms): 5,365 s on 16 vCPUs (AMD EPYC).", "starts for a second search with the learned potential PET-MAD and D3(BJ) (141 atoms): 397 s on 8 vCPUs (AMD EPYC).", "searches for saddles and their ends with a learned potential, and not DFT (141 atoms): 243 s on one shared H100.", "single points on a second search's paths with the learned potential PET-MAD and D3(BJ) (141 atoms): 192 s on 4 vCPUs (AMD EPYC).", "r²SCAN+rVV10 relaxation in VASP, with the learned potential PET-MAD choosing the steps, 7 runs (136 to 141 atoms): 841 to 3,961 s each on 32 vCPUs (AMD EPYC, Intel Xeon).", "r²SCAN+rVV10 single point in VASP, after a rough start in RPBE, 10 runs (136 to 141 atoms): 541 to 1,464 s each on 32 vCPUs (AMD EPYC, Intel Xeon).", "r²SCAN+rVV10 relaxation of a molecule in VASP, with the learned potential PET-MAD choosing the steps, 3 runs (2 to 3 atoms): 79 to 112 s each on 8 vCPUs (AMD EPYC).", "r²SCAN+rVV10 single point of a molecule in VASP, after a rough start in RPBE, 3 runs (2 to 3 atoms): 88 to 94 s each on 8 vCPUs (AMD EPYC).", "r²SCAN+rVV10 search for saddles and their ends in VASP, with the learned potential PET-MAD choosing the steps (141 atoms): 10,116 s on 32 vCPUs (AMD EPYC).", "search for the lowest product with the learned potential PET-MAD and D3(BJ), 2 runs (138 to 141 atoms): 267 to 379 s each on 16 vCPUs (AMD EPYC, Intel Xeon).", "first guesses at the step's saddles with the learned potential PET-MAD and D3(BJ) (138 atoms): 211 s on 16 vCPUs (Intel Xeon).", "relaxations with a learned potential, and not DFT (138 atoms): 41 s on one shared H100.", "checks of the proposed structures with the learned potential PET-MAD and D3(BJ) (138 atoms): 17 s on 8 vCPUs (AMD EPYC).", "rev-vdW-DF2 single point of a molecule in VASP, after a rough start in RPBE, 3 runs (2 to 3 atoms): 31 to 38 s each on 8 vCPUs (AMD EPYC, Intel Xeon).", "RPBE single point of a molecule in VASP, after a rough start in RPBE, 3 runs (2 to 3 atoms): 19 to 20 s each on 8 vCPUs (AMD EPYC, Intel Xeon).", "HSE06-D3(BJ) single point of a molecule in VASP, after a rough start in RPBE, 3 runs (2 to 3 atoms): 25 to 30 s each on 8 vCPUs (AMD EPYC, Intel Xeon).", "rev-vdW-DF2 single point in VASP, after a rough start in RPBE, 5 runs (136 to 141 atoms): 536 to 823 s each on 16 vCPUs (AMD EPYC, Intel Xeon).", "RPBE single point in VASP, after a rough start in RPBE, 5 runs (136 to 141 atoms): 402 to 697 s each on 16 vCPUs (AMD EPYC, Intel Xeon).", "HSE06-D3(BJ) single point in VASP, after a rough start in RPBE, 5 runs (136 to 141 atoms): 1,262 to 1,619 s each on 32 vCPUs (AMD EPYC, Intel Xeon).", "r²SCAN+rVV10 force constants by finite differences in VASP, 5 runs (136 to 141 atoms): 11,516 to 20,181 s each on 32 vCPUs (AMD EPYC, Intel Xeon).", "r²SCAN+rVV10 force constants by finite differences in VASP, 3 runs (2 to 3 atoms): 263 to 425 s each on 8 vCPUs (AMD EPYC, Intel Xeon)."]}